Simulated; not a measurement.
{"formula": "K3CuPd2F9", "space_group": "C2/m", "property": "magnetic ground state among collinear orders", "method": {"name": "r²SCAN", "program": "dft", "known_error": "On insulators without a U in our tests, it told rightly whether a magnet has a net moment or is an antiferromagnet in 124 of 135, missed measured ordered moments by 0.4 μB on average, and gave an order to 9 of 22 that really have none. Its competing phases and elements may have used any of our builds. Put on one zero, their energies agreed within 0.13 meV per atom in nine of ten, but about one magnetic run in fifty ended in another state."}, "notes": ["The moments are spins alone, and a site's is that within a sphere whose radius is about 0.4 of its atom's shortest bond.", "A label such as F1 counts that element's sites, in the structure's order."], "caution": "Some of these results are doubtful; see the notes after them.", "structure": {"cell": {"a": 10.411, "b": 5.834, "c": 7.261, "beta": 91.98}, "sites": [["K", "2a", 0, 0, 0], ["K", "4i", 0.331, 0, 0.6677], ["Cu", "2c", 0, 0, 0.5], ["Pd", "4i", 0.3373, 0, 0.1758], ["F", "2b", 0, 0.5, 0], ["F", "4e", 0.25, 0.25, 0], ["F", "4i", 0.1761, 0, 0.3455], ["F", "8j", 0.0708, 0.2335, 0.6599]], "relaxed_in": "r²SCAN", "starting_structure": "a calculated one from the Alexandria database"}, "values": {"magnetic_order": "antiferromagnetic", "kind_of_order_is_decided_in_this_method": true, "net_moment_μB_per_formula_unit": 0.0, "site_moments_μB": {"Cu": [0.7, -0.7], "Pd": [1.24, -1.24], "F1": [0.09, -0.09], "F3": [0.08, -0.08]}, "list_of_orders": [{"order": "spins opposed in all of the Cu–Pd pairs at 4.14 Å and all of the Pd–Pd pairs at 4.29 Å", "energy_meV_per_magnetic_atom": -116}, {"order": "the ground state's order (spins opposed in 2/3 of the Cu–Pd pairs at 4.14 Å and 2/3 of the Pd–Pd pairs at 4.29 Å)", "energy_meV_per_magnetic_atom": -102}, {"order": "spins opposed in half of the Cu–Pd pairs at 4.14 Å and all of the Pd–Pd pairs at 4.29 Å", "energy_meV_per_magnetic_atom": -79}, {"order": "Cu opposed to Pd (spins opposed in all of the Cu–Pd pairs at 4.14 Å and none of the Pd–Pd pairs at 4.29 Å) (0.5 μB on Cu)", "energy_meV_per_magnetic_atom": 0}]}, "ground_state": {"method": "r²SCAN", "program": "dft", "energy_above_hull_meV_per_atom": 11}, "notes_on_the_results": {"notes": ["By their coarse meshes of k-points, the list's energies can be several meV off.", "The crystal's relaxation began in space group P-3m1 with 15 atoms in the primitive cell, and didn't keep that symmetry.", "Spins are opposed in all of the Cu–Pd pairs at 4.08 Å and in all of the Pd–Pd pairs at 4.24 Å. The spins form alternating (101) layers, 2.9 Å apart. The pairs that F bridges at over 140° are Cu–F–Pd at 4.08 Å (175°) and 4.29 Å (175°), 2/3 opposed; and Pd–F–Pd at 4.24 Å (180°) and 4.31 Å (180°), 2/3 opposed.", "This is the lowest state found from 11 collinear starts. The list's distances and energies, per Cu or Pd atom, are from rougher runs with fewer k-points, on the structure to which parallel spins first relaxed. With the two compared states relaxed and with the full k-points, this state lies 114 meV per Cu or Pd atom below the state that parallel spins led to. The order that is lowest in the list ends 32 meV per Cu or Pd atom above this one. It seems to lack the change of structure that this one has. So that difference may be no coupling of the spins, and the pattern of the opposed spins is in doubt. Some spins of a parallel start turned over by themselves, so there is no relaxed parallel state to compare with. The list leaves out further states, from −58 up. In the list, the states at −116, −79 and 0 are metals.", "The state that parallel spins led to gains 40 meV per Cu or Pd atom by a distortion that changes the crystal's symmetry, to which an opposed order led, and the comparison allows for that.", "Without a U, the gap in r²SCAN of a compound with moments on an open d shell can be several times too narrow."]}}